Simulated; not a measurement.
{"formula": "TiRh2Al8", "space_group": "Immm", "property": "plasma frequency and Fermi velocity", "method": {"name": "r²SCAN", "program": "The DFT code and BoltzTraP2 26.3.1", "known_error": "In our tests on 28 metals, its plasma frequencies missed the measured ones by 13% in the median and were mostly too high, most of all in the magnets Fe and FeSn, at 1.7 and 2.6 times the measured."}, "notes": ["BoltzTraP2 interpolated the bands from 524 irreducible k-points. The sums over the Fermi surface are at 300 K, without spin–orbit coupling. The plasma frequency is Drude's, unscreened. All electrons are taken to have one mean free path λ, which isn't calculated. Correlations that make electrons heavier are left out."], "structure": {"cell": {"a": 3.914, "b": 7.52, "c": 11.434}, "sites": [["Ti", "2a", 0, 0, 0], ["Rh", "4i", 0, 0, 0.3], ["Al", "4h", 0, 0.1932, 0.5], ["Al", "4j", 0.5, 0, 0.1571], ["Al", "8l", 0, 0.2749, 0.1595]], "relaxed_in": "r²SCAN", "starting_structure": "a calculated one from the Alexandria database"}, "values": {"plasma_frequency_eV": 3.13, "rms_fermi_velocity_1e5_m_per_s": 4.47, "resistivity_times_mean_free_path_1e-16_ohm_m2": 24.7, "lowest_plasma_frequency_eV": 2.06, "highest_plasma_frequency_eV": 4.51, "resistivity_times_mean_free_path_along_best_axis_1e-16_ohm_m2": 13.2, "resistivity_times_mean_free_path_along_worst_axis_1e-16_ohm_m2": 45.0}, "ground_state": {"method": "r²SCAN", "program": "dft", "energy_above_hull_meV_per_atom": 36, "magnetic_order": "none"}, "notes_on_the_results": {"notes": ["The plasma frequency is 4.51 eV along a, 2.19 along b and 2.06 along c, with a root mean square of 3.13. On their own k-mesh, these sums have 0.29 states per eV and atom at the Fermi level.", "The resistivity times λ is 13.2 × 10⁻¹⁶ Ω m² along a, 42.2 along b and 45.0 along c, with a harmonic mean of 24.7."]}, "run_times": {"this_property": ["r²SCAN single point with band energies, 5 runs (11 atoms, 288 k-points): from 7 s (bands at 78 k-points) to 14 s (bands at 320 k-points) on 16 vCPUs (AMD EPYC), summing to 57 s.", "BoltzTraP2, band interpolation and Boltzmann transport, 3 runs (11 atoms, 5 bands): from 4 s (78 irreducible k-points) to 5 s (524 irreducible k-points) on 4 vCPUs (AMD EPYC), summing to 13 s.", "Together these used 16 vCPU-minutes."]}}